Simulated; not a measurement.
{"material": "amorphous Si₇₁Sr₂₉ oxynitride with 52% N", "family": "silicate glasses and oxynitrides", "design": {"base": "Si", "second": "Sr", "second_percent": 29, "third": null, "third_percent": 0, "fourth": null, "fourth_percent": 0, "nitrogen": 52}, "nominal_atomic_percent": {"N": 29.94, "O": 27.64, "Si": 30.12, "Sr": 12.3}, "method": "The learned potential PET-MAD-S 1.6 cooled 6 melts of about 100 atoms (starting temperature 3800 to 4100 K) at 84 to 91 K/ps, with its pressure corrected to DFT's, to 45% of their starting temperature, and then to 300 K in a few ps. r²SCAN+rVV10 then relaxed each glass's atoms and volume at 0 K. Springs kept the hot anions from pairing. So fast a quench leaves more disorder than a real glass has, and the composition may really crystallise or unmix. VASP then calculated the cells in r²SCAN+rVV10 at one k-point, without spin. A cell counts as relaxed if no force is over 0.15 eV/Å. A learned potential proposes how the ions follow a strain or a field, and directions in which it slides are pinned. That can leave one cell's modulus a fifth too high. The moduli are Voigt's averages, an upper bound. Neighbours are counted within 1.32 times the cation's usual distance to its three nearest anions, and their means are over the cations. The mean bond length averages each kind of bond's median. The formation energy is from the elements' crystals and molecules, whose runs had their own cutoff and k-meshes, with no correction. The electrons' responses are plain r²SCAN's. The spectrum is of independent electrons on a finer mesh, with the empty bands raised by HSE06's shift. Tauc's line is fitted where α is 30,000 to 200,000 per cm, and no gap is given where it ends well below the cells' lowest transitions. The index is at 633 nm, from ε∞ in a finite field, with that spectrum's dispersion.", "check_against_measurements": {"summary": "Against measurements on dense films and bulk glasses of oxides and oxynitrides, this method's mean error, and its root-mean-square error in a change, were: density 1% low and 5% (45 cases); Young's modulus 18% low and 21% (29 cases); index 1% high and 3% (34 cases); dielectric constant κ 3% low and 37% (76 cases); Tauc gap 13% low and 23% (31 cases, and 1 with no value). Over amorphous materials of all sorts, they were 1% high and 2% for 50 bond lengths, and 1% high and 13% for 53 coordination numbers. No formation energy or thermal conductivity was compared.", "properties": {"density": {"bar": "met", "least_change_taken_as_resolved": "12%"}, "Young's modulus": {"bar": "missed, with an error in a change of 21% (23% among films), against a bar of 11% and 64% for predicting no change", "least_change_taken_as_resolved": "26%"}, "refractive index": {"bar": "missed, with an error in a change of 4.1% among films, against a bar of 3.5% and 19% for predicting no change", "least_change_taken_as_resolved": "7%"}, "dielectric constant κ": {"bar": "missed, with an error in a change of 37% (45% among films), against a bar of 15% and 90% for predicting no change", "least_change_taken_as_resolved": "45%"}, "Tauc gap": {"bar": "missed, with an error in a change of 23%, against a bar of 9% and 39% for predicting no change", "least_change_taken_as_resolved": "26%"}, "mean bond length": {"bar": "missed, with an error in a change of 2.7% among films, against a bar of 2% and 22% for predicting no change", "least_change_taken_as_resolved": "4%"}, "mean coordination number": {"bar": "missed, with an error in a change of 13% (15% among films), against a bar of 10% and 69% for predicting no change", "least_change_taken_as_resolved": "17%"}}}, "density_g_per_cm3": {"mean": 3.332, "standard_error": 0.031, "cells": 6}, "youngs_modulus_gpa": {"mean": 99.354, "standard_error": 2.082, "cells": 6}, "refractive_index": {"mean": 1.801, "standard_error": 0.012, "cells": 4}, "static_dielectric_constant": {"mean": 9.257, "standard_error": 0.618, "cells": 4}, "tauc_gap_ev": {"mean": 4.73, "standard_error": 0.152, "cells": 4}, "mean_coordination": {"mean": 4.769, "standard_error": 0.027, "cells": 6}, "mean_bond_length_angstrom": {"mean": 2.092, "standard_error": 0.005, "cells": 6}, "formation_energy_ev_per_atom": {"mean": -2.083, "standard_error": 0.008, "cells": 6}, "reuss_lower_bound_on_youngs_modulus_gpa": 89.566, "neighbours": {"N": {"Si": {"number": 2.506, "median_distance_angstrom": 1.723}, "Sr": {"number": 1.267, "median_distance_angstrom": 2.754}}, "O": {"Si": {"number": 1.645, "median_distance_angstrom": 1.657}, "Sr": {"number": 1.59, "median_distance_angstrom": 2.599}}, "Si": {"N": {"number": 2.492, "median_distance_angstrom": 1.723}, "O": {"number": 1.508, "median_distance_angstrom": 1.657}}, "Sr": {"N": {"number": 3.081, "median_distance_angstrom": 2.754}, "O": {"number": 3.568, "median_distance_angstrom": 2.599}}}, "spectrum": {"note": "Near and below the gap it includes the defect states that so fast a quench leaves.", "photon_energy_ev": [3.7, 4.2, 4.7, 5.2, 5.7, 6.2, 6.7, 7.2, 7.7], "epsilon_2": [0.004, 0.028, 0.063, 0.166, 0.329, 0.66, 1.075, 1.584, 2.183]}, "notes_on_the_results": {"remarks": ["HSE06's highest filled and lowest empty levels at Γ, which may be a defect's, lie 3.99, 3.66, 4.10, 3.68 eV apart in the cells. It puts the six levels on each side of the gap 0.92 eV further apart, on average, than r²SCAN does.", "Tauc's line is fitted to the cells' mean r²SCAN spectrum of independent electrons, raised by that much, where α is 30,000 to 200,000 cm⁻¹. α first reaches 10,000 cm⁻¹ at 4.95 eV and 100,000 cm⁻¹ at 6.25 eV.", "The cells' own indices are 1.828, 1.783, 1.778, 1.813, and those cells' mean density is 3.308 g/cm³."]}, "run_times": ["melt and quench on the learned potential PET-MAD-S 1.6 (with VASP's single points, to correct its pressure), 6 runs (99 to 102 atoms): 3,536 to 5,148 s each on 4 vCPUs (Intel Xeon).", "r²SCAN+rVV10 relaxation in VASP, 6 runs (99 to 102 atoms): 516 to 2,267 s each on 16 vCPUs (AMD EPYC, Intel Xeon).", "r²SCAN response to a field in VASP, 4 runs (99 to 102 atoms): 779 to 1,778 s each on 16 vCPUs (AMD EPYC, Intel Xeon).", "r²SCAN+rVV10 force constants in VASP, 4 runs (99 to 102 atoms): 531 to 849 s each on 16 vCPUs (AMD EPYC).", "r²SCAN+rVV10 elastic constants in VASP, 6 runs (99 to 102 atoms): 815 to 1,519 s each on 16 vCPUs (AMD EPYC).", "HSE06 levels in VASP, 4 runs (99 to 102 atoms): 170 to 294 s each on 16 vCPUs (AMD EPYC).", "r²SCAN optical spectrum in VASP, 4 runs (99 to 102 atoms): 474 to 1,140 s each on 16 vCPUs (AMD EPYC, Intel Xeon)."]}